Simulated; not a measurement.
{"formula": "BiGaS3", "space_group": "Ama2", "property": "Seebeck coefficient against doping and temperature", "of": {"carriers": "electrons"}, "method": {"name": "Boltzmann equation at a constant relaxation time, on r²SCAN's bands with spin–orbit coupling and without rVV10", "program": "The DFT code and BoltzTraP2 26.3.1", "known_error": "In our only tests with gaps over 1 eV in r²SCAN, on three oxides and TiCoSb, whose gaps reach 2.2 eV, it fell short of all 14 measured coefficients, typically by a third. Our checks add no k-points between the lines that a note describes, so a value can occasionally be off by several times what they show, above all where many bands cross near an edge, as in a supercell."}, "notes": ["Each mass is that of one parabolic band with as many electrons and the same conductivity or Seebeck coefficient.", "The values without an axis are for grains of all orientations side by side.", "While one sign of carrier conducts, the coefficient depends on how the relaxation time changes with energy, and not on its length. The second set of values has scattering in proportion to the density of states, which in doped crystals missed measurements by more, nearly always falling short, and sometimes had the wrong sign.", "Doping only moves the Fermi level in the static crystal's bands, which is crude at 10²¹ per cm³. Phonon drag and polarons are left out, and whether the crystal can be so doped or so heated isn't calculated.", "The remaining notes are on the crystal's structure and ground state.", "Without spin–orbit coupling, the gap in r²SCAN+rVV10 of a compound of Pb, Bi or Po can be far wider than the real one, as it is in PbTe and Bi₂Te₃.", "With spin–orbit coupling a gap in r²SCAN+rVV10 is usually too narrow, so it needn't be nearer the real one than the gap without."], "caution": "The crystal's structure or ground state is in some doubt; see the notes after the results.", "structure": {"cell": {"a": 3.872, "b": 21.377, "c": 6.173}, "sites": [["Bi", "4b", 0.25, 0.1625, 0], ["Ga", "4b", 0.25, 0.3874, 0.0495], ["S", "4b", 0.25, 0.0693, 0.7074], ["S", "4b", 0.25, 0.2904, 0.2044], ["S", "4b", 0.25, 0.4103, 0.6973]], "relaxed_in": "r²SCAN+rVV10", "starting_structure": "a calculated one from the Alexandria database"}, "values": {"net_doping_per_cm3": [1e+18, 1e+19, 1e+20, 1e+21], "seebeck_coefficient_microvolt_per_K": {"300 K": [-406, -216, -82, -43], "600 K": [-530, -336, -174, -79], "900 K": [-624, -428, -246, -110]}, "seebeck_coefficient_with_scattering_by_density_of_states_microvolt_per_K": {"300 K": [-350, -160, -18, 27], "600 K": [-443, -247, -70, 34], "900 K": [-516, -319, -131, 9]}, "seebeck_coefficient_by_axis_microvolt_per_K": {"a": {"300 K": [-408, -218, -88, -51], "600 K": [-542, -348, -188, -93], "900 K": [-643, -446, -265, -128]}, "b": {"300 K": [-407, -218, -81, -26], "600 K": [-524, -329, -161, -53], "900 K": [-605, -408, -224, -78]}, "c": {"300 K": [-398, -207, -69, -60], "600 K": [-521, -327, -170, -95], "900 K": [-626, -430, -252, -126]}}, "conductivity_over_relaxation_time_1e18_per_ohm_m_s": {"300 K": [0.054, 0.53, 4.1, 19], "600 K": [0.039, 0.38, 3.2, 16], "900 K": [0.026, 0.25, 2.3, 14]}, "conductivity_over_relaxation_time_by_axis_1e18_per_ohm_m_s": {"a": {"300 K": [0.063, 0.61, 4.9, 28], "600 K": [0.047, 0.47, 4.0, 23], "900 K": [0.033, 0.33, 3.0, 20]}, "b": {"300 K": [0.075, 0.73, 5.8, 21], "600 K": [0.054, 0.52, 4.3, 17], "900 K": [0.033, 0.33, 2.8, 14]}, "c": {"300 K": [0.025, 0.24, 1.6, 8.1], "600 K": [0.017, 0.16, 1.3, 6.8], "900 K": [0.011, 0.11, 0.94, 5.9]}}, "undoped_seebeck_coefficient_microvolt_per_K": {"900 K": -267}, "undoped_seebeck_coefficient_with_scattering_by_density_of_states_microvolt_per_K": {"900 K": -800}, "undoped_seebeck_coefficient_by_axis_microvolt_per_K": {"a": {"900 K": -40}, "b": {"900 K": -639}, "c": {"900 K": -213}}, "undoped_conductivity_over_relaxation_time_1e18_per_ohm_m_s": {"900 K": 0.00039}, "undoped_conductivity_over_relaxation_time_by_axis_1e18_per_ohm_m_s": {"a": {"900 K": 0.0006}, "b": {"900 K": 0.00039}, "c": {"900 K": 0.00017}}, "undoped_carriers_of_each_sign_per_cm3": {"900 K": 9900000000000000.0}, "fermi_level_above_the_conduction_band_bottom_eV": {"300 K": [-0.06, 0.01, 0.12, 0.29], "600 K": [-0.19, -0.06, 0.08, 0.27], "900 K": [-0.36, -0.18, 0.01, 0.24]}, "conductivity_mass_in_electron_masses": {"300 K": [0.52, 0.53, 0.69, 1.5], "600 K": [0.72, 0.73, 0.89, 1.8], "900 K": [1.1, 1.1, 1.2, 2.1]}, "seebeck_mass_in_electron_masses": {"300 K": [0.51, 0.51, 0.62, 1.4], "600 K": [0.67, 0.68, 0.82, 1.4], "900 K": [0.92, 0.93, 1.0, 1.3]}, "highest_power_factor_over_relaxation_time_1e10_W_per_m_K2_s": {"300 K": 5.1, "600 K": 12, "900 K": 18}, "doping_at_that_power_factor_per_cm3": {"300 K": 5e+20, "600 K": 4e+20, "900 K": 5e+20}, "seebeck_coefficient_at_that_power_factor_microvolt_per_K": {"300 K": -62, "600 K": -111, "900 K": -149}, "with_a_coefficient_of_at_least_100_microvolt_per_K": {"highest_power_factor_over_relaxation_time_1e10_W_per_m_K2_s": {"300 K": 2.9}, "doping_at_that_power_factor_per_cm3": {"300 K": 3e+19}, "seebeck_coefficient_at_that_power_factor_microvolt_per_K": {"300 K": -132}}, "gap_of_these_bands_eV": 1.58}, "ground_state": {"method": "r²SCAN+rVV10", "program": "dft", "energy_above_hull_meV_per_atom": 43, "magnetic_order": "none"}, "notes_on_the_results": {"notes": ["The bands have a gap of 1.58 eV, against a gap of 2.00 eV without spin–orbit coupling.", "Within 0.3 eV of their bottom, the conduction bands have minima at the zone-boundary point k = (0, 1, 0) (one valley) and at a point near k = (0.26, 0.02, 0.32) (4 valleys, in one spin–orbit branch, 0.22 eV higher). Here k is in the reciprocal axes of the conventional cell. Valleys with a barrier of under 15 meV between them count as one. Where the coupling parts the spins, a valley that is named for a point may lie beside it. Where two bands cross, the interpolation can make the crossing look like a valley.", "The sums count the calculated bands' states within 1.2 eV of the band edges, with BoltzTraP2's limit on the Fermi function's argument (fd._FD_XMAX) set to 60. For the second set, our script finds the mean squared velocity at each energy in bins of 0.005 meV, on up to eight randomly shifted k-meshes.", "BoltzTraP2 interpolated the bands from 842 k-points that symmetry leaves distinct, and misses further points near the edges by about 1 meV. The crystal's lattice planes lie up to 10.7 Å apart, so each k-point near a band edge was put on a line of 16 across the zone, at right angles to those planes. As a check, the sums were repeated with lines of half as many, and with a Fourier series that is smoother from one line to the next, each time with other random shifts. That changes the given tables of Seebeck coefficients and conductivities by 2% or less, with a coefficient's size taken as at least 86 μV/K and at most 500.", "The undoped values hang on the gap, and the coefficient above all on the assumption that electrons and holes have the same relaxation time. At 900 K they hold only for a perfect crystal, since a real one's defects can outnumber so few carriers. At 300 and 600 K so few carriers cross the gap that they aren't given.", "The highest power factor is sought among the dopings of 10¹⁷ to 10²¹ per cm³ that give the coefficient the carriers' own sign, and leave the Fermi level within 0.5 eV of the gap. At 300 K its coefficient is under 100 μV/K in size, so the carriers' own conduction of heat would leave a poor thermoelectric.", "The remaining notes are on the crystal's structure and ground state.", "Learned potentials relaxed some other structures of this formula and put them higher, and DFT didn't calculate them, so one may still be lower."]}, "run_times": {"this_property": ["r²SCAN single point, 2 runs (10 atoms): 5 s (40 k-points) and 26 s (144 k-points) on 4 vCPUs.", "r²SCAN single point with band energies, 2 runs (10 atoms, 40 k-points): 6 s (bands at 11 k-points) and 10 s (bands at 62 k-points) on 4 vCPUs (AMD EPYC 9R45).", "r²SCAN+SOC single point with band energies, 3 runs (10 atoms, 40 k-points): from 23 s (bands at 59 k-points) to 39 s (bands at 140 k-points) on 16 vCPUs (AMD EPYC), summing to 88 s.", "r²SCAN+SOC single point with band energies, 3 runs (10 atoms, 40 k-points): from 87 s (bands at 216 k-points) to 2.9 min (bands at 215 k-points) on 16 vCPUs (Intel Xeon), summing to 6.7 min.", "BoltzTraP2, band interpolation and Boltzmann transport, 3 runs (10 atoms, 22 bands): from 13 s (452 irreducible k-points) to 23 s (842 irreducible k-points) on 4 vCPUs (AMD EPYC), summing to 54 s.", "BoltzTraP2, band interpolation and search for valleys (10 atoms, 22 bands, 202 irreducible k-points): 3 s on 4 vCPUs (AMD EPYC).", "Together these used 2.3 vCPU-hours."]}}